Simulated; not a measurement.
{"formula": "CsKMn2Cl6", "space_group": "C2/c", "property": "Bader charges", "method": {"name": "r²SCAN+U+rVV10 (U = 1.7 eV on Mn), with Bader's analysis of the density", "program": "our DFT code", "known_error": "In our tests on over 100 crystals, our DFT code's and VASP's mean charges of an element differed by 0.01 e in the median, and by about 0.3 e at most, in perchlorates, where our DFT code's match a calculation with all the electrons."}, "notes": ["A Bader charge is not an oxidation state: in a salt it's usually smaller, and in an alloy it also counts how the atoms share the space.", "Our own script averages the atoms' charges, and gives any maximum of the density on a bond between two like atoms of a non-metal or metalloid to those atoms.", "The remaining notes are on the crystal's structure and ground state.", "In our tests on five chlorides and bromides, the gap in r²SCAN with a U was up to 1.5 eV too narrow.", "r²SCAN+U+rVV10 can choose the wrong magnetic order, or give one to a crystal that really has none."], "structure": {"cell": {"a": 14.17, "b": 12.64, "c": 7.331, "beta": 103.79}, "sites": [["Cs", "4e", 0, 0.1844, 0.25], ["K", "4e", 0, 0.6042, 0.25], ["Mn", "8f", 0.2185, 0.092, 0.7577], ["Cl", "8f", 0.1132, 0.4148, 0.1573], ["Cl", "8f", 0.1417, 0.0284, 0.0027], ["Cl", "8f", 0.1617, 0.2612, 0.6684]], "relaxed_in": "r²SCAN+U+rVV10 (U = 1.7 eV on Mn)", "starting_structure": "a calculated one from the Alexandria database"}, "values": {"mean_charges_e": {"Cs": 0.88, "K": 0.86, "Mn": 1.42, "Cl": -0.76}, "mean_basin_volumes_Å3": {"Cs": 38.6, "K": 20.6, "Mn": 14.5, "Cl": 37.1}}, "ground_state": {"method": "r²SCAN+U+rVV10", "program": "our DFT code", "energy_above_hull_meV_per_atom": 98, "magnetic_order": "antiferromagnetic"}, "notes_on_the_results": {"notes": ["The basins leave out 3% of the cell, where the density is under 0.001 electrons per bohr³."]}, "run_times": {"this_property": ["Our DFT code, r²SCAN+U+rVV10 single point with Bader charges (20 atoms, 75 k-points, spin-polarised): 2.0 min on 16 vCPUs (Intel Xeon)."]}}